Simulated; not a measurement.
{"formula": "Na2PbNpF8", "space_group": "Pmmm", "property": "magnetic ground state among collinear orders", "method": {"name": "r²SCAN+U (U = 1 eV on Np)", "program": "dft", "known_error": "Our tests don't give its error for the magnetic order of a compound of Np or Pu, and it can choose the wrong order, or give one to a crystal that really has none."}, "notes": ["The moments are spins alone, and a site's is that within a sphere whose radius is about 0.4 of its atom's shortest bond.", "The values with spin–orbit coupling rest on a further run, with no atom moved and the spins started along c. All the others leave it out. A small change in an actinide's spin doesn't show that the coupling matters little.", "The moments on neptunium are the spins alone, without the orbital moment, which opposes the spin and is usually as large or larger. The real moments on neptunium, and their order, may be quite different, or they may vanish."], "caution": "Some of these results are doubtful; see the notes after them.", "values": {"magnetic_order": "ferromagnetic", "kind_of_order_is_decided_in_this_method": false, "net_moment_μB_per_formula_unit": 3.0, "magnetisation_T": 0.2, "site_moments_μB": {"Np": 2.61}, "with_spin_orbit": {"sizes_of_spin_moments_μB": {"Np": 2.5}, "net_spin_moment_μB_per_formula_unit": 2.89}, "without_it_on_the_same_k_points": {"sizes_of_spin_moments_μB": {"Np": 2.61}, "net_spin_moment_μB_per_formula_unit": 3.0}, "list_of_orders": [{"order": "parallel spins", "energy_meV_per_magnetic_atom": 0}, {"order": "spins opposed in none of the Np–Np pairs at 3.97 Å, none at 5.61 Å and all at 8.01 Å", "energy_meV_per_magnetic_atom": 0.0}, {"order": "spins opposed in none of the Np–Np pairs at 3.97 Å, all at 5.61 Å and all at 8.01 Å", "energy_meV_per_magnetic_atom": 0.1}, {"order": "spins opposed in none of the Np–Np pairs at 3.97 Å, all at 5.61 Å and none at 8.01 Å", "energy_meV_per_magnetic_atom": 0.3}, {"order": "spins opposed in all of the Np–Np pairs at 3.97 Å, none at 5.61 Å and all at 8.01 Å", "energy_meV_per_magnetic_atom": 0.8}]}, "structure": {"cell": {"a": 3.97, "b": 5.606, "c": 8.015}, "sites": [["Na", "2q", 0, 0, 0.2322], ["Pb", "1f", 0.5, 0.5, 0], ["Np", "1h", 0.5, 0.5, 0.5], ["F", "2m", 0, 0.2426, 0], ["F", "2n", 0, 0.2775, 0.5], ["F", "4v", 0.5, 0.2582, 0.2816]], "relaxed_in": "r²SCAN+U (U = 1 eV on Np)", "starting_structure": "a calculated one from the Alexandria database"}, "ground_state": {"method": "r²SCAN+U", "program": "dft", "energy_above_hull_meV_per_atom": 26}, "notes_on_the_results": {"notes": ["By their coarse meshes of k-points, the list's energies can be several meV off.", "The lowest orders that were compared lie within 1 meV per magnetic atom of each other, so in this method the crystal would order only below about 10 K, if at all, unless other pairs of spins couple more strongly.", "The magnetic order is undecided, since the lowest states are too close to rank with confidence. One of them has opposed spins and no net moment, and the values are for another.", "This is the lowest state found from nine collinear starts. The list's distances and energies, per Np, are from rougher runs with fewer k-points, on the structure relaxed from parallel spins. With the full k-points, and relaxed only where that promised a gain, the best other state lies within 0.1 meV per Np of it. In the rougher runs, an opposed order at +0.8 meV per Np has a gap in r²SCAN+U that is 0.09 eV wider than parallel spins'. The list leaves out further states, from +0.8 up.", "The electrons with a U may settle in several states, and this is the lowest that a search found in this cell."]}}